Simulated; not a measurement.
{"formula": "MgNi2In4", "space_group": "R-3m", "property": "relaxed structure and formation energy", "method": {"name": "r²SCAN", "program": "dft", "known_error": "On alloys and other crystals with few anions or none in our tests, it missed measured formation enthalpies by 0.05 eV per atom and volumes by 1.5% on average. Its competing phases and elements may have used any of our builds. Put on one zero, their energies agreed within 0.13 meV per atom in nine of ten, but about one magnetic run in fifty ended in another state."}, "notes": ["A learned potential took the relaxation's first steps, and DFT finished it. No distortion of lower symmetry was looked for, except any that an order of spins or orbitals brings, so the crystal may be unstable against one.", "The hull is built from a list of measured and predicted phases of these elements, in the same method. Most of those were relaxed by a learned potential and then loosely by DFT, which in a few left the potential's cell as it was.", "In our tests the cohesive energies of 22 transition metals missed by 0.4 eV per atom on average, and a compound carries its elements' errors in proportion.", "The states at the Fermi level are averaged over about 0.1 eV.", "A label such as In1 counts that element's sites, in the structure's order.", "The formation energy is relative to hcp Mg, ferromagnetic fcc Ni and tetragonal In.", "Our list of phases has no other structure of this formula, so none was compared."], "values": {"formation_energy_eV_per_atom": -0.134, "energy_above_hull_meV_per_atom": 65, "cohesive_energy_eV_per_atom": 3.08, "band_gap_eV": 0.0, "states_at_fermi_level_per_eV_per_atom": 0.46, "unenhanced_sommerfeld_coefficient_mJ_per_K2_per_mol_of_atoms": 1.08, "density_g_per_cm3": 6.88, "volume_Å3_per_atom": 20.73, "magnetic_order": "none", "dimensions_of_bonding": 3, "is_polar": false, "nearest_neighbours_Å": {"Ni–In": 2.63, "Mg–Ni": 2.65}, "neighbours": {"Mg": "2 Ni at 2.65 Å (180° apart) and 6 In at 3.09 Å", "Ni": "7 In (3 at 2.63, 3 at 2.68 and 1 at 2.70 Å) and 1 Mg at 2.65 Å", "In1": "4 Ni (3 at 2.68 and 1 at 2.70 Å) and 6 In (3 at 3.04 and 3 at 3.08 Å)", "In2": "3 Ni at 2.63 Å, 3 In at 3.08 Å and 3 Mg at 3.09 Å"}, "lowest_mixture_of_other_formulas": [{"formula": "Ni2In3", "space_group": "P-3m1", "share_of_atoms": 0.714, "formation_energy_eV_per_atom": -0.223, "structure_is_from": "the Materials Project"}, {"formula": "MgIn", "space_group": "P4/mmm", "share_of_atoms": 0.286, "formation_energy_eV_per_atom": -0.136, "structure_is_from": "the Materials Project"}], "energy_above_that_mixture_meV_per_atom": 65}, "structure": {"cell": {"a": 4.323, "c": 26.901}, "sites": [["Mg", "3a", 0, 0, 0], ["Ni", "6c", 0, 0, 0.0984], ["In", "6c", 0, 0, 0.1989], ["In", "6c", 0, 0, 0.4009]], "relaxed_in": "r²SCAN", "before_relaxation": {"source": "a calculated one from the Alexandria database", "space_group": "R-3m", "cell": {"a": 4.36, "c": 27.27}, "sites": [["Mg", "3a", 0, 0, 0], ["Ni", "6c", 0, 0, 0.0982], ["In", "6c", 0, 0, 0.1993], ["In", "6c", 0, 0, 0.3993]]}}, "notes_on_the_results": {"notes": ["No lower state came from starting with parallel or opposed spins."]}, "run_times": {"relaxation_and_ground_state": ["The learned potential PET-OMat, first guess at the structure, which DFT may not use (7 atoms): 10 s on 4 vCPUs (Intel Xeon).", "r²SCAN single point, 9 runs: from 4 s (7 atoms, 256 k-points, light settings) to 13 s (14 atoms, 128 k-points, spin-polarised, light settings) on 4 vCPUs (AMD EPYC), summing to 72 s.", "r²SCAN single point, 2 runs (14 atoms, 128 k-points, spin-polarised, light settings): 13 s each on 16 vCPUs (AMD EPYC).", "r²SCAN relaxation (7 atoms, 338 k-points, 5 steps): 9 s on 4 vCPUs (AMD EPYC).", "r²SCAN relaxation (7 atoms, 722 k-points, 5 steps): 12 s on 16 vCPUs (AMD EPYC).", "r²SCAN single point with band energies (7 atoms, 392 k-points, bands at 156 k-points): 12 s on 4 vCPUs (AMD EPYC).", "Together these used 17 vCPU-minutes."]}}